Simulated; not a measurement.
{"formula": "Ti7TaC8", "space_group": "Fm-3m", "property": "electron–phonon coupling and superconductivity", "method": {"name": "Harmonic phonons and their coupling to the electrons by linear response in r²SCAN, without spin–orbit coupling, and then the isotropic Eliashberg equations, with an assumed μ* of 0.13, the conventional value (arXiv:cond-mat/9604124), which we take at the phonons' root mean square energy", "program": "dft", "known_error": "In our tests on 39 superconductors it gave 0.3 to 5.5 times the measured transition temperature, and typically 1.3 times, on 20 its λ was typically 1.5 times the value inferred from experiment, and a few metals that hardly superconduct, or don't, got transitions of up to 12 K."}, "notes": ["The mesh of phonons stands for a supercell 12 Å wide. The electrons' smearing of 0.4 eV, with which the phonons were calculated, can hide a weak charge-density wave.", "Spin–orbit coupling is left out, which may matter with Ta.", "A transition temperature of zero means that none was found down to 0.1 K."], "structure": {"cell": {"a": 8.693}, "sites": [["Ti", "4a", 0, 0, 0], ["Ti", "24d", 0, 0.25, 0.25], ["Ta", "4b", 0.5, 0.5, 0.5], ["C", "8c", 0.25, 0.25, 0.25], ["C", "24e", 0.2489, 0, 0]], "relaxed_in": "r²SCAN", "starting_structure": "an ordered model of a disordered alloy, made by putting other elements into a structure from the Materials Project or the Crystallography Open Database and relaxing it with the learned potential PET-OMat"}, "values": {"electron_phonon_coupling_lambda": 0.3, "lambda_by_the_element_that_moves": {"Ti": 0.11, "Ta": 0.03, "C": 0.16}, "three_lowest_branches_share_of_lambda_percent": 11, "most_strongly_coupled_share_of_the_zone_that_gives_half_of_lambda_percent": 40, "superconducting_temperature_K": 0.0, "superconducting_temperature_at_other_mu_star_K": {"0.10": 0.21, "0.16": 0}, "superconducting_temperature_anisotropic_K": 0.0, "sommerfeld_coefficient_with_phonon_enhancement_mJ_per_K2_per_mol_of_formula_units": 8.1, "states_of_both_spins_at_fermi_level_per_eV_per_atom": 0.16, "plasma_energy_eV": 4.5, "root_mean_square_fermi_speed_1e6_m_per_s": 0.7, "coupling_weighted_logarithmic_mean_phonon_energy_meV": 46, "coupling_weighted_root_mean_square_phonon_energy_meV": 57, "lambda_times_mean_square_phonon_energy_meV2": 960, "phonon_energy_below_which_half_of_lambda_lies_meV": 64, "highest_phonon_energy_meV": 98}, "ground_state": {"method": "r²SCAN", "program": "dft", "energy_above_hull_meV_per_atom": 0, "magnetic_order": "none"}, "notes_on_the_results": {"notes": ["With an eighth of the points on the mesh for the Fermi surface, λ comes out 2% lower. The density of states on the mesh for the Fermi surface is 3% above the converged one, so λ is probably about as much too high. The phonons' own mesh wasn't refined."]}, "run_times": {"this_property": ["r²SCAN single point, 2 runs (16 atoms): 7 s (4×4×4 k-mesh) and 10 s (8×8×8 k-mesh) on 4 vCPUs (AMD EPYC).", "r²SCAN relaxation (16 atoms, 6×6×6 k-mesh, 2 steps): 8 s on 4 vCPUs (AMD EPYC).", "r²SCAN DFPT electron–phonon coupling with its ground state, Boltzmann resistivity and Eliashberg equations (16 atoms, 6×6×6 k-mesh, 2×2×2 q-mesh, 14×14×14 fine k- and q-mesh): 36 min on 60 vCPUs (Intel Xeon).", "Together these used 36 vCPU-hours."]}}